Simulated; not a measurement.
{"formula": "Ba2InGaO5", "space_group": "Imma", "property": "point defect", "of": {"defect": "In on Ba's site"}, "method": {"name": "HSE06 supercell at one k-point, with the atoms held where r²SCAN left them after a search in PBEsol, and corrected for its size", "program": "VASP 6.6.1, with our DFT code for the band gap and the permittivities, and pydefect 0.10.1 for the correction", "known_error": "This sort of defect wasn't checked systematically, but donors' levels deeper than 0.1 eV were 0.3 eV from measured ones on average, and anion vacancies' 0.5 eV."}, "notes": ["Charges from +1 to −1 were calculated, in a supercell of 90 atoms whose images lie 12.2 Å apart. There, at one mean-value k-point, away from Γ, VASP relaxed eleven defect structures with PBEsol, and then, with r²SCAN, the best at each charge that the defect held. A relaxation stops, often at its first step in the second functional, once it is predicted to gain under 4 meV more in the first or 8 meV in the second, and that gain is counted. One that runs out of steps may have up to 50 meV left. The size correction (after Kumagai and Oba) uses a static permittivity of 14.2 to 20.0 by axis.", "Only the nearest neighbours are listed, so longer bonds may be left out.", "The remaining notes are on the crystal's structure and ground state.", "The gap of an oxide of Zn, Cd, In or tetravalent Sn in r²SCAN is often half the real one."], "caution": "Some of these results are doubtful; see the notes after them.", "values": {"host_band_gap_eV": 2.91, "stable_charges": [1, -1], "further_charges_may_be_stable": true, "transition_levels": [{"charges": "+1/-1", "above_valence_band_eV": 2.11, "below_conduction_band_eV": 0.79}]}, "structure": {"cell": {"a": 5.939, "b": 15.535, "c": 6.136}, "sites": [["Ba", "8h", 0, 0.1191, 0.5057], ["In", "4a", 0, 0, 0], ["Ga", "4e", 0, 0.25, 0.0651], ["O", "4c", 0.25, 0.25, 0.25], ["O", "8g", 0.25, 0.0113, 0.25], ["O", "8h", 0, 0.1459, 0.9296]], "relaxed_in": "r²SCAN", "starting_structure": "a calculated one from the Materials Project"}, "ground_state": {"method": "r²SCAN", "program": "our DFT code", "energy_above_hull_meV_per_atom": 0, "magnetic_order": "none"}, "notes_on_the_results": {"notes": ["VASP then ran HSE06 on four of the defect's structures and on the perfect cell, with the atoms held. Those are the states that were stable in r²SCAN or might become so, and the hybrid hasn't tested any other charge. The valence-band top is the perfect cell's highest level, moved by r²SCAN's step from its k-point to the true top, and the gap of 2.9 eV is HSE06's by our DFT code.", "As the Fermi level rises through the gap, the defect's charge goes from +1 to −1. (+1/−1) lies 2.11 eV above the valence-band top and 0.79 eV below the conduction-band bottom. It takes more than one electron at once, but there the charge 0 lies 0.10 eV higher, so near that a negative U isn't shown.", "Counting from the valence-band top, the study from r²SCAN's energies, in the same gap, has (+1/0) at 1.78 eV; (0/−1) unsettled at 2.48 eV. That study's energy at a charge of 0 isn't plain r²SCAN's, whose self-interaction tends to spread a carrier. The trapped electron's energy is taken from its orbital, as calculated in the same structure without that carrier. Not all of that study's levels are settled.", "At a charge of +1, it has 5 O at 2.19 to 2.24 Å, where Ba had 9 O at 2.63 to 3.02 Å (of which 4 O are now 3.27 to 3.62 Å away), and lies 0.7 Å off the site. At a charge of −1, it has 6 O at 2.51 to 3.13 Å, where Ba had 9 O at 2.63 to 3.02 Å (of which 3 O are now 3.25 to 3.39 Å away), and lies 0.3 Å off the site.", "With self-interaction taken out, the study in r²SCAN traps an electron 1.13 eV from the conduction-band bottom, at a charge of 0. Methods can differ by half an eV or more on such a carrier, even on one structure.", "HSE06 often makes so wide a gap too narrow, by a few tenths of an eV or, in the widest, by over 2 eV, so levels may lie further from one edge or both than is given, and one just inside the true gap may be missed.", "The remaining notes are on the crystal's structure and ground state.", "The crystal's relaxation began in space group Ima2 with 18 atoms in the primitive cell, and ended within 0.03 Å of the higher symmetry of space group Imma."]}, "run_times": {"this_property": ["Our DFT code, r²SCAN single point, 2 runs (18 atoms): 20 s (32 k-points) and 43 s (144 k-points) on 4 vCPUs (AMD EPYC).", "Our DFT code, HSE06 single point (18 atoms, 32 k-points): 62 s on 16 vCPUs (AMD EPYC).", "Our DFT code, r²SCAN single point with band energies (18 atoms, 64 k-points, bands at 4 k-points): 27 s on 4 vCPUs (AMD EPYC).", "Our DFT code, r²SCAN DFPT Γ-point phonons, permittivity and Born charges with their ground state (18 atoms, 64 k-points, further k-points of its own for the field's response): 2.1 min on 16 vCPUs (Intel Xeon).", "pydefect, finite-size charge corrections, 17 runs: 2 to 4 s each on 4 vCPUs, summing to 46 s.", "Its runs, timed or not, include those on the perfect crystal, and the semilocal search for the defect's structures."]}}